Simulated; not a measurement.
{"formula": "Ba3SrNi", "space_group": "Cc", "property": "magnetic ground state among collinear orders", "method": {"name": "r²SCAN+rVV10", "program": "dft", "known_error": "On metals of V to Ni other than oxides and halides in our tests, it told rightly whether a magnet has a net moment or is an antiferromagnet in 82 of 96, made strong magnets' net moments 14% too large on average, and gave moments to 13 of 22 that have no magnetic order. Its competing phases and elements may have used any of our builds. Put on one zero, their energies agreed within 0.13 meV per atom in nine of ten, but about one magnetic run in fifty ended in another state."}, "notes": ["The moments are spins alone, and a site's is that within a sphere whose radius is about 0.4 of its atom's shortest bond."], "caution": "Some of these results are doubtful; see the notes after them.", "structure": {"cell": {"a": 8.777, "b": 17.623, "c": 7.767, "beta": 124.52}, "sites": [["Ba", "4a", 0, 0.0661, 0], ["Ba", "4a", 0.0105, 0.1937, 0.5314], ["Ba", "4a", 0.4895, 0.1881, 0.4784], ["Sr", "4a", 0.4946, 0.0655, 0.0104], ["Ni", "4a", 0.2466, 0.1838, 0.0056]], "relaxed_in": "r²SCAN+rVV10", "starting_structure": "a calculated one from the Alexandria database"}, "values": {"magnetic_order": "antiferromagnetic", "kind_of_order_is_decided_in_this_method": true, "net_moment_μB_per_formula_unit": 0.0, "site_moments_μB": {"Ni": [0.08, -0.08]}}, "ground_state": {"method": "r²SCAN+rVV10", "program": "dft", "energy_above_hull_meV_per_atom": 53}, "notes_on_the_results": {"notes": ["By their coarse meshes of k-points, the list's energies can be several meV off.", "Spins are opposed in all of the Ni–Ni pairs at 4.53 Å. The spins form alternating (100) layers, 3.6 Å apart. Only some starts reach its moments, and DFT often gives such a metal moments that the real one lacks, so this one's may not be real.", "This is the lowest state found from six collinear starts. The list's distances and energies, per Ni, are from rougher runs with fewer k-points, on the structure relaxed from parallel spins. With the two compared states relaxed and with the full k-points, this state lies 24 meV per Ni below parallel spins. Most of the moment lies outside the spheres of the atoms that count as magnetic, so these energies aren't couplings between those atoms' spins."]}}